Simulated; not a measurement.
{"formula": "Cu2CdGeSe2S2", "space_group": "C2", "property": "point defect", "of": {"defect": "Al on Ge's site"}, "method": {"name": "HSE06 supercell at one k-point, with the atoms held where r²SCAN left them after a search in PBEsol, and corrected for its size", "program": "VASP 6.6.1, with our DFT code for the band gap and the permittivities, and pydefect 0.10.1 for the correction", "known_error": "Only two deep acceptors' levels were checked, which were 0.06 and 0.13 eV deeper than measured."}, "notes": ["Charges from +1 to −1 were calculated, in a supercell of 48 atoms whose images lie 10.4 Å apart. There, at one mean-value k-point, away from Γ, VASP relaxed eight defect structures with PBEsol, and then, with r²SCAN, the best at each charge that the defect held. A relaxation stops, often at its first step in the second functional, once it is predicted to gain under 4 meV more in the first or 8 meV in the second, and that gain is counted. One that runs out of steps may have up to 50 meV left. The size correction (after Kumagai and Oba) uses a static permittivity of 11.2 to 11.5 by axis, from our DFT code's perturbation theory with r²SCAN. That functional gives this crystal a direct gap of only 0.44 eV, so the permittivity is a rough one, from a coarse k-mesh that avoids the points of high symmetry.", "Only the nearest neighbours are listed, so longer bonds may be left out.", "A shallow level's depth isn't the hybrid's own, since the model takes its mass and permittivity from the study in r²SCAN.", "The remaining notes are on the crystal's structure and ground state.", "r²SCAN puts Cu's and Ag's filled d levels too high, so such a compound's gap is typically 0.6 to 1.1 eV too narrow, and can close."], "caution": "Some of these results are doubtful; see the notes after them.", "structure": {"cell": {"a": 12.092, "b": 5.626, "c": 5.64, "beta": 117.02}, "sites": [["Cu", "4c", 0.2505, 0, 0.2798], ["Cd", "2a", 0, 0.4955, 0], ["Ge", "2b", 0, 0.015, 0.5], ["Se", "4c", 0.1381, 0.7775, 0.8663], ["S", "4c", 0.1313, 0.2344, 0.4021]], "relaxed_in": "r²SCAN", "starting_structure": "a calculated one from the Open Quantum Materials Database"}, "values": {"host_band_gap_eV": 1.2, "stable_charges": [0, -1], "transition_levels": [{"charges": "0/-1", "above_valence_band_eV": 0.05, "below_conduction_band_eV": 1.15, "kind": "shallow acceptor"}]}, "ground_state": {"method": "r²SCAN", "program": "our DFT code", "energy_above_hull_meV_per_atom": 12, "magnetic_order": "none"}, "notes_on_the_results": {"notes": ["VASP then ran HSE06 on two of the defect's structures and on the perfect cell, with the atoms held. Those are the states that were stable in r²SCAN or might become so, and the hybrid hasn't tested any other charge. The valence-band top is the perfect cell's highest level, moved by r²SCAN's step from its k-point to the true top, and the gap of 1.2 eV is HSE06's by our DFT code.", "As the Fermi level rises through the gap, the defect's charge goes from 0 to −1. (0/−1) is shallow: no deeper state of its hole was found, and a hydrogen-like model with a calculated band mass of 0.5 free-electron masses binds it by roughly 0.052 eV. No positive state was found to be stable in the gap.", "Counting from the valence-band top, the study from r²SCAN's energies, in the same gap, has (0/−1) shallow, about 0.052 eV from the valence-band top by a hydrogen-like model.", "At a charge of −1, it has 2 S at 2.26 Å and 2 Se at 2.39 Å, where Ge had 2 S at 2.27 Å and 2 Se at 2.39 Å.", "In HSE06 some of the charge is in a band at a charge of 0, so that state is left out.", "These further numbers aren't settled. A state at a charge of 0 isn't counted, since some of the charge is in a band. If it is counted, then by HSE06's own states, at 0 and −1, (0/−1) lies 0.17 eV above the valence-band top. The energy of so spread a hole depends on the cell. At its one k-point, the perfect crystal's highest filled level lies 0.16 eV below the valence-band top, and the hole gains up to 0.13 eV by exchange with itself."]}, "run_times": {"this_property": ["Our DFT code, r²SCAN single point (8 atoms, 60 k-points): 11 s on 4 vCPUs (Intel Xeon 6975P-C).", "Our DFT code, HSE06 single point with band energies (8 atoms, 5×5×5 k-mesh, bands at 2 k-points): 2.0 min on 16 vCPUs (AMD EPYC).", "Our DFT code, r²SCAN single point with band energies (8 atoms, 5×5×5 k-mesh, bands at 4 k-points): 14 s on 4 vCPUs (AMD EPYC).", "Our DFT code, r²SCAN DFPT permittivity and Born charges with their ground state (8 atoms, 48 k-points): 1.8 min on 16 vCPUs (AMD EPYC).", "Our DFT code, r²SCAN DFPT Γ-point phonons with their ground state (8 atoms, 48 k-points): 12 min on 16 vCPUs (AMD EPYC).", "pydefect, finite-size charge corrections, 8 runs: 2 to 4 s each on 4 vCPUs, summing to 22 s.", "Its runs, timed or not, include those on the perfect crystal, and the semilocal search for the defect's structures."]}}